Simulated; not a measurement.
{"formula": "SrPd4Ag2", "space_group": "I4/mmm", "property": "Bader charges", "method": {"name": "r²SCAN, with Bader's analysis of the density", "program": "our DFT code", "known_error": "In our tests on over 100 crystals, our DFT code's and VASP's mean charges of an element differed by 0.01 e in the median, and by about 0.3 e at most, in perchlorates, where our DFT code's match a calculation with all the electrons."}, "notes": ["A Bader charge is not an oxidation state: in a salt it's usually smaller, and in an alloy it also counts how the atoms share the space.", "Our own script averages the atoms' charges, and gives any maximum of the density on a bond between two like atoms of a non-metal or metalloid to those atoms.", "Electrons between the atoms, as in an electride, count as an atom's unless the density has a maximum there."], "values": {"mean_charges_e": {"Sr": 1.39, "Pd": -0.35, "Ag": 0.0}, "mean_basin_volumes_Å3": {"Sr": 17.0, "Pd": 19.3, "Ag": 17.1}}, "structure": {"cell": {"a": 6.916, "c": 5.367}, "sites": [["Sr", "2a", 0, 0, 0], ["Pd", "8h", 0.3031, 0.3031, 0], ["Ag", "4d", 0, 0.5, 0.25]], "relaxed_in": "r²SCAN", "starting_structure": "a calculated one from the Alexandria database"}, "ground_state": {"method": "r²SCAN", "program": "our DFT code", "energy_above_hull_meV_per_atom": 66, "magnetic_order": "none"}, "run_times": {"this_property": ["Our DFT code, r²SCAN single point with Bader charges (7 atoms, 9×9×9 k-mesh): 17 s on 4 vCPUs (AMD EPYC)."]}}